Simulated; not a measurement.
{"series": "dissociative adsorption, as the site changes (reaction: H₂S(g) → SH* + H*; crystal: GaAs; face: (001)-β2(2×4); cover of the other sites: none)", "what_changes": "the site", "about": "These values are gathered from the members' own records, and the series may have further members that aren't given here. A pair of members is compared in the methods that have both. The methods disagree on it if two put it in opposite orders, each by more than any stated margin, and it's otherwise too close to tell if one is within that margin. Signs are counted likewise. A percentage is null where the mean size is within the margin. Agreement between methods doesn't show that they're right.", "quantities": [{"quantity": "the barrier from the lowest earlier minimum on the surface to the saddle, in eV"}, {"quantity": "the largest rise on the whole way from the reactants to the products, any desorption included, in eV"}, {"quantity": "the saddle's energy from the gas, in eV", "methods_and_checks": ["Plane-wave PAW DFT on slabs in the DFT code, with no zero-point terms. A learned potential proposed the structures, r²SCAN+rVV10 converged them, and any other method is a single point on those. This sort of step missed our check against measurements. Against 3 measured activation energies of hydrides' and HCl's sticking on Si(001) and Ge(001), with zero-point terms added and the lowest of our mechanisms for each, r²SCAN+rVV10 was off by 0.33 eV on average (98% of their mean size), and too low in each. On the same structures the error was 0.26 eV (77%) in HSE06-D3(BJ), 0.21 eV (62%) in rev-vdW-DF2, 0.19 eV (57%) in RPBE. An apparent activation energy of sticking is only a rough measure of the saddle's energy from the gas. RPBE has no dispersion term, so can put a state that dispersion binds, as it does a large adsorbed molecule, far too high. The methods' agreement is therefore also counted without it."], "members": [{"member": "at a threefold atom at the trench's edge and the dimer atom that it bears (bare Ga and bare As)", "r²SCAN+rVV10": -0.06, "HSE06-D3(BJ)": -0.08, "rev-vdW-DF2": 0.07, "RPBE": 0.47, "ωB97M-V": 0.24}, {"member": "at the two atoms of one dimer (bare As and bare As)", "note": "Its own record lists a doubt. Its barrier is out of a deeper well, in which a bond has already changed. ", "r²SCAN+rVV10": 0.54, "HSE06-D3(BJ)": 0.52, "rev-vdW-DF2": 0.53, "RPBE": 0.99}], "agreement": {"margin": 0.03, "all methods but RPBE": {"on_each_member's_sign": {"agree": 1, "disagree": 1}, "on_each_pair's_order": {"agree": 1, "disagree": 0}}, "all methods": {"on_each_member's_sign": {"agree": 1, "disagree": 1}, "on_each_pair's_order": {"agree": 1, "disagree": 0}}, "HSE06-D3(BJ) against r²SCAN+rVV10": {"on_each_member's_sign": {"agree": 2, "disagree": 0}, "on_each_pair's_order": {"agree": 1, "disagree": 0}, "mean_difference": -0.02, "mean_absolute_difference_as_percent_of_the_mean_size": 6.7, "mean_absolute_difference_in_changes_between_members_as_percent_of_their_mean_size": 0.0}, "rev-vdW-DF2 against r²SCAN+rVV10": {"on_each_member's_sign": {"agree": 1, "disagree": 1}, "on_each_pair's_order": {"agree": 1, "disagree": 0}, "mean_difference": 0.06, "mean_absolute_difference_as_percent_of_the_mean_size": 23.3, "mean_absolute_difference_in_changes_between_members_as_percent_of_their_mean_size": 23.3}, "RPBE against r²SCAN+rVV10": {"on_each_member's_sign": {"agree": 1, "disagree": 1}, "on_each_pair's_order": {"agree": 1, "disagree": 0}, "mean_difference": 0.49, "mean_absolute_difference_as_percent_of_the_mean_size": 163.3, "mean_absolute_difference_in_changes_between_members_as_percent_of_their_mean_size": 13.3}}}, {"quantity": "the adsorption energy, in eV", "methods_and_checks": ["Plane-wave PAW DFT on slabs in the DFT code, with no zero-point terms. A learned potential proposed the structures, r²SCAN+rVV10 converged them, and any other method is a single point on those. This sort of step missed our check against measurements. Against 3 measured activation energies of hydrides' and HCl's sticking on Si(001) and Ge(001), with zero-point terms added and the lowest of our mechanisms for each, r²SCAN+rVV10 was off by 0.33 eV on average (98% of their mean size), and too low in each. On the same structures the error was 0.26 eV (77%) in HSE06-D3(BJ), 0.21 eV (62%) in rev-vdW-DF2, 0.19 eV (57%) in RPBE. An apparent activation energy of sticking is only a rough measure of the saddle's energy from the gas. RPBE has no dispersion term, so can put a state that dispersion binds, as it does a large adsorbed molecule, far too high. The methods' agreement is therefore also counted without it."], "members": [{"member": "at a threefold atom at the trench's edge and the dimer atom that it bears (bare Ga and bare As)", "r²SCAN+rVV10": -0.78, "HSE06-D3(BJ)": -0.89, "rev-vdW-DF2": -0.66, "RPBE": -0.2, "ωB97M-V": -0.73}, {"member": "at the two atoms of one dimer (bare As and bare As)", "note": "Its own record lists a doubt. Its barrier is out of a deeper well, in which a bond has already changed. ", "r²SCAN+rVV10": -0.78, "HSE06-D3(BJ)": -0.89, "rev-vdW-DF2": -0.66, "RPBE": -0.2}], "agreement": {"margin": 0.03, "all methods but RPBE": {"on_each_member's_sign": {"agree": 2, "disagree": 0}, "on_each_pair's_order": {"agree": 0, "disagree": 0, "too_close_to_tell": 1}}, "all methods": {"on_each_member's_sign": {"agree": 2, "disagree": 0}, "on_each_pair's_order": {"agree": 0, "disagree": 0, "too_close_to_tell": 1}}, "HSE06-D3(BJ) against r²SCAN+rVV10": {"on_each_member's_sign": {"agree": 2, "disagree": 0}, "on_each_pair's_order": {"agree": 0, "disagree": 0, "too_close_to_tell": 1}, "mean_difference": -0.11, "mean_absolute_difference_as_percent_of_the_mean_size": 14.1, "mean_absolute_difference_in_changes_between_members_as_percent_of_their_mean_size": null}, "rev-vdW-DF2 against r²SCAN+rVV10": {"on_each_member's_sign": {"agree": 2, "disagree": 0}, "on_each_pair's_order": {"agree": 0, "disagree": 0, "too_close_to_tell": 1}, "mean_difference": 0.12, "mean_absolute_difference_as_percent_of_the_mean_size": 15.4, "mean_absolute_difference_in_changes_between_members_as_percent_of_their_mean_size": null}, "RPBE against r²SCAN+rVV10": {"on_each_member's_sign": {"agree": 2, "disagree": 0}, "on_each_pair's_order": {"agree": 0, "disagree": 0, "too_close_to_tell": 1}, "mean_difference": 0.58, "mean_absolute_difference_as_percent_of_the_mean_size": 74.4, "mean_absolute_difference_in_changes_between_members_as_percent_of_their_mean_size": null}}}, {"quantity": "the reaction energy, in eV", "methods_and_checks": ["Plane-wave PAW DFT on slabs in the DFT code, with no zero-point terms. A learned potential proposed the structures, r²SCAN+rVV10 converged them, and any other method is a single point on those. This sort of step missed our check against measurements. Against 3 measured activation energies of hydrides' and HCl's sticking on Si(001) and Ge(001), with zero-point terms added and the lowest of our mechanisms for each, r²SCAN+rVV10 was off by 0.33 eV on average (98% of their mean size), and too low in each. On the same structures the error was 0.26 eV (77%) in HSE06-D3(BJ), 0.21 eV (62%) in rev-vdW-DF2, 0.19 eV (57%) in RPBE. An apparent activation energy of sticking is only a rough measure of the saddle's energy from the gas. RPBE has no dispersion term, so can put a state that dispersion binds, as it does a large adsorbed molecule, far too high. The methods' agreement is therefore also counted without it."], "members": [{"member": "at a threefold atom at the trench's edge and the dimer atom that it bears (bare Ga and bare As)", "r²SCAN+rVV10": -1.08, "HSE06-D3(BJ)": -1.19, "rev-vdW-DF2": -0.85, "RPBE": -0.44, "ωB97M-V": -1.14}, {"member": "at the two atoms of one dimer (bare As and bare As)", "note": "Its own record lists a doubt. Its barrier is out of a deeper well, in which a bond has already changed. ", "r²SCAN+rVV10": -0.33, "HSE06-D3(BJ)": -0.43, "rev-vdW-DF2": -0.23, "RPBE": 0.32}], "agreement": {"margin": 0.03, "all methods but RPBE": {"on_each_member's_sign": {"agree": 2, "disagree": 0}, "on_each_pair's_order": {"agree": 1, "disagree": 0}}, "all methods": {"on_each_member's_sign": {"agree": 1, "disagree": 1}, "on_each_pair's_order": {"agree": 1, "disagree": 0}}, "HSE06-D3(BJ) against r²SCAN+rVV10": {"on_each_member's_sign": {"agree": 2, "disagree": 0}, "on_each_pair's_order": {"agree": 1, "disagree": 0}, "mean_difference": -0.105, "mean_absolute_difference_as_percent_of_the_mean_size": 14.9, "mean_absolute_difference_in_changes_between_members_as_percent_of_their_mean_size": 1.3}, "rev-vdW-DF2 against r²SCAN+rVV10": {"on_each_member's_sign": {"agree": 2, "disagree": 0}, "on_each_pair's_order": {"agree": 1, "disagree": 0}, "mean_difference": 0.165, "mean_absolute_difference_as_percent_of_the_mean_size": 23.4, "mean_absolute_difference_in_changes_between_members_as_percent_of_their_mean_size": 17.3}, "RPBE against r²SCAN+rVV10": {"on_each_member's_sign": {"agree": 1, "disagree": 1}, "on_each_pair's_order": {"agree": 1, "disagree": 0}, "mean_difference": 0.645, "mean_absolute_difference_as_percent_of_the_mean_size": 91.5, "mean_absolute_difference_in_changes_between_members_as_percent_of_their_mean_size": 1.3}}}]}